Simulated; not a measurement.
{"formula": "SnGeO4", "space_group": "Cmmm", "property": "point defect", "of": {"defect": "Cr on Sn's site"}, "method": {"name": "r²SCAN supercell at one k-point, searched from several starting structures in PBEsol, corrected for its size, and set against HSE06's band edges", "program": "VASP 6.6.1, with our DFT code for the band edges and the permittivity, and pydefect 0.10.1 for the correction", "known_error": "Twenty-nine levels of Ti to Cu, nearly all in tetrahedral semiconductors, were 0.2 eV from measured ones on average, but both in gaps of over 3.5 eV were 0.8 too high; formation energies were 0.5 eV off for Schottky and Frenkel pairs, nearly all in halides, and a like calculation of neutral oxygen vacancies was 0.8 eV off."}, "notes": ["Charges from +2 to −2 were calculated, in a supercell of 78 atoms whose images lie 9.7 Å apart. There, at one mean-value k-point, away from Γ, VASP relaxed 26 defect structures with PBEsol, and then, with r²SCAN, the best at each charge that the defect held. A relaxation stops, often at its first step in the second functional, once it is predicted to gain under 4 meV more in the first or 8 meV in the second, and that gain is counted. One that runs out of steps may have up to 50 meV left. The size correction (after Kumagai and Oba) uses a static permittivity of 11.7 to 13.8 by axis.", "Only the nearest neighbours are listed, so longer bonds may be left out.", "The remaining notes are on the crystal's structure and ground state.", "The gap of an oxide of Zn, Cd, In or tetravalent Sn in r²SCAN is often half the real one."], "caution": "Some of these results are doubtful; see the notes after them.", "values": {"stable_charges": null, "transition_levels": null, "formation_energy_with_fermi_level_at_valence_band_top_eV": null, "formation_energy_with_fermi_level_in_mid_gap_eV": null}, "structure": {"cell": {"a": 6.428, "b": 6.545, "c": 3.043}, "sites": [["Sn", "2a", 0, 0, 0], ["Ge", "2c", 0.5, 0, 0.5], ["O", "4h", 0.2084, 0, 0.5], ["O", "4i", 0, 0.3166, 0]], "relaxed_in": "r²SCAN", "starting_structure": "a calculated one from the Open Quantum Materials Database"}, "ground_state": {"method": "r²SCAN", "program": "our DFT code", "energy_above_hull_meV_per_atom": 51, "magnetic_order": "none"}, "notes_on_the_results": {"notes": ["The band edges are HSE06's, by our DFT code, 3.0 eV apart. Aligned by the mean electrostatic potential, HSE06's valence-band top lies 0.91 eV below r²SCAN's, and its conduction-band bottom 0.23 eV above r²SCAN's, whose gap is 1.82 eV with the supercell's settings. These values leave out spin–orbit coupling, which hardly changes the ground state's gap. Unless it is said below, a deep level stays put while those edges move, so its depth changes by that edge's shift.", "The defect's levels aren't settled, since at a charge of +2 a run didn't finish or didn't settle.", "The study goes on without counting those runs of the defect, so none of the numbers below is settled. That leaves no calculated state at a charge of +2, though one there may be stable. It may lie far lower, so any formation energy below may be far too high, and any charge beyond those that were calculated is a guess. As the Fermi level rises through the gap, the defect's charge goes from +1 to 0, then −1. (+1/0) lies 0.99 eV above the valence-band top and 1.98 eV below the conduction-band bottom. (0/−1) lies 2.05 eV above the valence-band top and 0.92 eV below the conduction-band bottom.", "At a charge of +1, with one unpaired electron and 75% of the atoms' spin on one Cr, it has 6 O at 1.87 to 1.94 Å, where Sn had 6 O at 2.03 to 2.07 Å. At a charge of 0, with two unpaired electrons and 90% of the atoms' spin on one Cr, it has 6 O at 1.92 to 1.96 Å, where Sn had 6 O at 2.03 to 2.07 Å. At a charge of −1, with three unpaired electrons and 97% of the atoms' spin on one Cr, it has 6 O at 1.97 to 2.03 Å, where Sn had 6 O at 2.03 to 2.07 Å.", "Formation energy, not settled: 0.17 eV with the Fermi level in mid-gap (−0.82 eV at the valence-band top and −0.75 eV at the conduction-band bottom), under the conditions of growth that favour the defect most, with chemical potentials, counted from the elements at 0 K, of −4.44 eV for Cr and −3.41 eV for Sn, in equilibrium with O₂ gas at 1000 K and 1 bar, solid GeO₂ from the Materials Project and solid Cr₂O₃ from the Materials Project. Where the energy is below zero, the defect would form until it had moved the Fermi level. These energies put the crystal 51 meV per atom above its competing phases of other formulas, so it is taken as level with them, which narrows the chemical potentials' range or fixes them.", "At a charge of +1 the defect can capture an electron from the conduction-band bottom, which frees 1.98 eV. Its luminescence isn't settled, since its levels aren't, so these numbers are only for information. The atoms then move, by 0.9 amu^½ Å in mass-weighted distance, and give 0.65 eV to phonons, so the emission peaks at 1.33 eV. Of that relaxation, 0.32 eV is the correction for the cell's size, mostly for the ions' polarisation beyond it. The motion and its forces are only those within the cell. By the forces that set off that motion, the phonons' mean energy is 81 meV, and so the Huang–Rhys factor is 8.1. That makes the band 0.54 eV wide at half its height in the cold, and 0.56 eV at 300 K. The two states' parabolas cross 0.68 eV up, which is the classical barrier to capture without light. Any error in HSE06's gap passes into these energies.", "At a charge of +2 and 0 at least one starting structure didn't settle, or rearranged the whole cell, and is left out. Where Cr has a partly filled d or f shell, its levels are less sure, since r²SCAN misplaces such a shell."]}, "run_times": {"this_property": ["Our DFT code, r²SCAN single point (6 atoms, 128 k-points): 4 s on 4 vCPUs (Intel Xeon 6975P-C).", "Our DFT code, HSE06 single point (6 atoms, 128 k-points): 8 s on 16 vCPUs (Intel Xeon).", "Our DFT code, r²SCAN single point with band energies (6 atoms, 432 k-points, bands at 4 k-points): 6 s on 4 vCPUs (Intel Xeon 6975P-C).", "Our DFT code, r²SCAN DFPT Γ-point phonons, permittivity and Born charges with their ground state (6 atoms, 216 k-points, further k-points of its own for the field's response): 48 s on 4 vCPUs (Intel Xeon 6975P-C).", "pydefect, finite-size charge corrections, 18 runs: 1 to 3 s each on 4 vCPUs, summing to 38 s.", "Its runs, timed or not, include those on the perfect crystal, and any on an element, but not those behind its hull of competing phases."]}}